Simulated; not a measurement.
{"material": "amorphous Si₉₀Zr₁₀ oxynitride with 86% N", "family": "silicate glasses and oxynitrides", "design": {"base": "Si", "second": "Zr", "second_percent": 10, "third": null, "third_percent": 0, "fourth": null, "fourth_percent": 0, "nitrogen": 86}, "nominal_atomic_percent": {"N": 50.15, "O": 8.16, "Si": 37.52, "Zr": 4.17}, "method": "One cell of this glass, which learned potentials quenched from the melt and DFT then relaxed. One cell's values scatter about the glass's. Springs kept the hot anions from pairing. So fast a quench leaves more disorder than a real glass has, and the composition may really crystallise or unmix. VASP then calculated the cells in r²SCAN+rVV10 at one k-point, without spin. A cell counts as relaxed if no force is over 0.15 eV/Å. A learned potential proposes how the ions follow a strain or a field, and directions in which it slides are pinned. That can leave one cell's modulus a fifth too high. The moduli are Voigt's averages, an upper bound. Neighbours are counted within 1.32 times the cation's usual distance to its three nearest anions, and their means are over the cations. The mean bond length averages each kind of bond's median. The formation energy is from the elements' crystals and molecules, whose runs had their own cutoff and k-meshes, with no correction. The electrons' responses are plain r²SCAN's. The spectrum is of independent electrons on a finer mesh, with the empty bands raised by HSE06's shift. Tauc's line is fitted where α is 30,000 to 200,000 per cm, and no gap is given where it ends well below the cells' lowest transitions. The index is at 633 nm, from ε∞ in a finite field, with that spectrum's dispersion.", "check_against_measurements": {"summary": "Against measurements on dense films and bulk glasses of oxides and oxynitrides, this method's mean error, and its root-mean-square error in a change, were: density 1% low and 5% (45 cases); Young's modulus 18% low and 21% (29 cases); index 1% high and 3% (34 cases); dielectric constant κ 3% low and 37% (76 cases); Tauc gap 13% low and 23% (31 cases, and 1 with no value). Over amorphous materials of all sorts, they were 1% high and 2% for 50 bond lengths, and 1% high and 13% for 53 coordination numbers. No formation energy or thermal conductivity was compared.", "properties": {"density": {"bar": "met", "least_change_taken_as_resolved": "12%"}, "Young's modulus": {"bar": "missed, with an error in a change of 21% (23% among films), against a bar of 11% and 64% for predicting no change", "least_change_taken_as_resolved": "26%"}, "refractive index": {"bar": "missed, with an error in a change of 4.1% among films, against a bar of 3.5% and 19% for predicting no change", "least_change_taken_as_resolved": "7%"}, "dielectric constant κ": {"bar": "missed, with an error in a change of 37% (45% among films), against a bar of 15% and 90% for predicting no change", "least_change_taken_as_resolved": "57%"}, "Tauc gap": {"bar": "missed, with an error in a change of 23%, against a bar of 9% and 39% for predicting no change", "least_change_taken_as_resolved": "26%"}, "mean bond length": {"bar": "missed, with an error in a change of 2.7% among films, against a bar of 2% and 22% for predicting no change", "least_change_taken_as_resolved": "4%"}, "mean coordination number": {"bar": "missed, with an error in a change of 13% (15% among films), against a bar of 10% and 69% for predicting no change", "least_change_taken_as_resolved": "17%"}}}, "atoms_in_the_cell": {"N": 48, "O": 8, "Si": 36, "Zr": 4}, "density_g_per_cm3": 3.27, "youngs_modulus_gpa": 210.443, "mean_coordination": 4.1, "mean_bond_length_angstrom": 1.777, "formation_energy_ev_per_atom": -1.399, "bulk_modulus_gpa": 139.03, "shear_modulus_gpa": 84.331, "failures": [], "structure_from_the_learned_potential": {"cubic_cell_side_angstrom": 10.343, "positions_angstrom": {"N": [[2.166, 10.118, 1.868], [5.374, 1.73, 9.308], [8.524, 2.584, 2.779], [0.057, 0.153, 7.137], [3.61, 4.668, 5.926], [5.271, 5.825, 8.025], [9.742, 10.034, 2.57], [8.953, 2.102, 5.735], [3.274, 7.704, 2.473], [9.464, 4.17, 0.349], [4.276, 10.116, 3.601], [7.903, 6.065, 7.138], [4.131, 8.668, 7.932], [7.29, 5.508, 2.461], [0.633, 0.551, 9.883], [1.709, 6.143, 4.408], [1.712, 8.813, 8.26], [5.882, 8.999, 5.55], [8.633, 1.624, 0.247], [9.453, 6.983, 1.175], [3.463, 7.542, 5.384], [2.374, 5.164, 1.694], [7.594, 0.375, 7.669], [7.394, 5.955, 9.937], [6.706, 3.606, 4.743], [10.16, 7.549, 6.564], [4.037, 2.195, 4.76], [1.158, 8.705, 4.157], [8.919, 7.452, 3.901], [3.775, 2.734, 1.085], [10.063, 4.882, 2.943], [10.16, 5.966, 8.873], [4.586, 4.483, 3.347], [2.507, 6.155, 7.589], [2.707, 6.885, 10.029], [6.93, 9.32, 2.871], [4.797, 5.578, 0.962], [3.292, 3.781, 8.604], [6.19, 1.172, 1.571], [0.064, 2.726, 8.331], [3.342, 10.172, 6.095], [5.387, 2.308, 7.015], [7.945, 3.102, 8.223], [8.839, 9.503, 5.165], [2.682, 1.172, 8.396], [6.675, 1.133, 4.636], [6.523, 3.498, 0.833], [7.368, 9.466, 0.024]], "O": [[6.82, 8.054, 8.042], [9.232, 8.826, 8.824], [0.765, 2.584, 1.71], [2.046, 3.654, 3.852], [9.927, 4.615, 6.477], [6.194, 6.287, 4.719], [1.684, 0.917, 4.141], [4.788, 9.332, 1.02]], "Si": [[6.335, 9.85, 1.275], [3.368, 6.555, 1.192], [9.272, 3.212, 7.037], [9.562, 6.021, 7.285], [3.931, 4.295, 1.774], [9.122, 5.91, 10.266], [0.836, 1.198, 8.345], [7.88, 2.399, 4.36], [2.907, 7.585, 8.512], [2.478, 7.614, 3.991], [5.633, 2.334, 5.343], [5.94, 9.99, 4.165], [8.526, 9.193, 3.438], [6.225, 4.972, 3.787], [0.141, 8.854, 7.721], [2.932, 9.935, 7.722], [8.925, 6.237, 2.59], [9.779, 3.504, 1.967], [3.53, 3.761, 4.508], [9.084, 2.886, 9.546], [2.698, 6.091, 5.846], [6.765, 6.332, 8.38], [8.856, 0.471, 6.365], [4.081, 2.297, 8.256], [6.499, 5.23, 0.894], [4.358, 8.743, 6.194], [7.574, 9.31, 8.713], [3.229, 0.719, 4.66], [3.976, 4.979, 7.605], [1.393, 4.996, 3.188], [6.675, 1.874, 8.104], [1.017, 10.102, 3.169], [7.539, 2.209, 1.428], [3.667, 9.356, 2.197], [10.104, 8.174, 4.981], [5.326, 2.28, 0.567]], "Zr": [[7.318, 7.483, 5.715], [2.047, 1.467, 0.746], [9.444, 9.961, 0.466], [1.686, 5.113, 9.452]]}}, "structure_relaxed_by_dft": {"cubic_cell_side_angstrom": 10.339, "positions_angstrom": {"N": [[2.161, 10.108, 1.852], [5.363, 1.733, 9.305], [8.53, 2.58, 2.776], [0.06, 0.157, 7.124], [3.586, 4.657, 5.935], [5.249, 5.849, 8.013], [9.736, 10.023, 2.561], [8.948, 2.106, 5.732], [3.271, 7.702, 2.473], [9.503, 4.171, 0.342], [4.277, 10.109, 3.598], [7.901, 6.06, 7.137], [4.127, 8.668, 7.934], [7.275, 5.515, 2.465], [0.627, 0.554, 9.869], [1.701, 6.144, 4.406], [1.711, 8.811, 8.261], [5.889, 8.978, 5.545], [8.636, 1.627, 0.243], [9.449, 6.976, 1.184], [3.464, 7.535, 5.388], [2.361, 5.159, 1.679], [7.587, 0.382, 7.668], [7.39, 5.95, 9.937], [6.698, 3.607, 4.728], [10.16, 7.549, 6.566], [4.036, 2.196, 4.755], [1.167, 8.708, 4.149], [8.915, 7.44, 3.91], [3.777, 2.731, 1.087], [10.054, 4.878, 2.942], [10.169, 5.964, 8.874], [4.574, 4.493, 3.355], [2.494, 6.146, 7.593], [2.692, 6.88, 10.027], [6.924, 9.305, 2.867], [4.794, 5.579, 0.965], [3.275, 3.781, 8.625], [6.201, 1.166, 1.559], [0.078, 2.739, 8.318], [3.347, 10.167, 6.09], [5.382, 2.313, 7.013], [7.95, 3.1, 8.219], [8.829, 9.493, 5.165], [2.68, 1.172, 8.389], [6.673, 1.129, 4.636], [6.517, 3.501, 0.845], [7.373, 9.449, 0.029]], "O": [[6.825, 8.045, 8.032], [9.224, 8.833, 8.809], [0.784, 2.568, 1.701], [2.043, 3.654, 3.851], [9.929, 4.624, 6.468], [6.205, 6.289, 4.745], [1.687, 0.921, 4.128], [4.781, 9.334, 1.014]], "Si": [[6.335, 9.837, 1.276], [3.366, 6.558, 1.187], [9.271, 3.22, 7.025], [9.561, 6.025, 7.288], [3.931, 4.289, 1.779], [9.117, 5.91, 10.261], [0.836, 1.205, 8.328], [7.876, 2.401, 4.356], [2.902, 7.58, 8.513], [2.483, 7.614, 3.993], [5.63, 2.336, 5.338], [5.94, 9.978, 4.163], [8.525, 9.18, 3.431], [6.212, 4.985, 3.794], [0.145, 8.858, 7.718], [2.932, 9.931, 7.713], [8.911, 6.223, 2.597], [9.788, 3.493, 1.963], [3.525, 3.762, 4.513], [9.092, 2.883, 9.541], [2.688, 6.092, 5.851], [6.756, 6.318, 8.377], [8.85, 0.478, 6.361], [4.074, 2.302, 8.253], [6.49, 5.231, 0.899], [4.362, 8.736, 6.197], [7.557, 9.312, 8.711], [3.233, 0.717, 4.655], [3.959, 4.977, 7.612], [1.388, 4.993, 3.189], [6.672, 1.88, 8.105], [1.017, 10.101, 3.156], [7.54, 2.211, 1.423], [3.66, 9.352, 2.196], [10.119, 8.162, 4.978], [5.328, 2.279, 0.572]], "Zr": [[7.34, 7.498, 5.727], [2.066, 1.458, 0.723], [9.452, 9.952, 0.462], [1.668, 5.089, 9.492]]}}, "run_times": ["melt and quench on the learned potential PET-MAD-S 1.6 (with VASP's single points, to correct its pressure), 6 runs (96 to 103 atoms): 6,500 to 7,070 s each on 4 vCPUs (AMD EPYC).", "r²SCAN+rVV10 relaxation in VASP, 6 runs (96 to 103 atoms): 157 to 618 s each on 16 vCPUs (AMD EPYC, Intel Xeon).", "r²SCAN response to a field in VASP, 4 runs (96 to 103 atoms): 621 to 1,872 s each on 16 vCPUs (AMD EPYC, Intel Xeon).", "r²SCAN+rVV10 force constants in VASP, 4 runs (96 to 103 atoms): 488 to 798 s each on 16 vCPUs (AMD EPYC, Intel Xeon).", "r²SCAN+rVV10 elastic constants in VASP, 6 runs (96 to 103 atoms): 671 to 1,183 s each on 16 vCPUs (AMD EPYC).", "HSE06 levels in VASP, 4 runs (96 to 103 atoms): 111 to 208 s each on 16 vCPUs (AMD EPYC).", "r²SCAN optical spectrum in VASP, 4 runs (96 to 103 atoms): 277 to 916 s each on 16 vCPUs (AMD EPYC, Intel Xeon)."]}